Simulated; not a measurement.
{"material": "amorphous Si₅₈La₁₆Ti₁₅B₁₁ oxide", "nominal_atomic_percent": {"B": 3.84, "La": 5.58, "O": 65.1, "Si": 20.24, "Ti": 5.24}, "how_its_cells_were_made": "The learned potential PET-MAD-S 1.6 cooled 6 melts of about 100 atoms (starting temperature 4000 to 4200 K) at 110 to 120 K/ps, with its pressure corrected to DFT's, to 45% of their starting temperature, and then to 300 K in a few ps. VASP, in r²SCAN+rVV10 without spin, then relaxed each glass's atoms and volume at 0 K. Springs kept the hot anions from pairing. So fast a quench leaves more disorder than a real glass has, and the composition may really crystallise or unmix.", "cell": "Number 2 of 6. One cell's values scatter about the glass's.", "atoms_in_the_cell": {"B": 4, "La": 6, "O": 67, "Si": 21, "Ti": 5}, "structure": {"method": "A learned potential's quench, last relaxed in r²SCAN+rVV10 by our DFT code.", "cubic_cell_side_angstrom": 11.056, "positions_angstrom": {"B": [[2.76, 7.73, 6.09], [3.76, 8.36, 8.05], [7.41, 1.28, 10.07], [8.19, 3.98, 7.06]], "La": [[5.77, 9.41, 5.3], [5.55, 4.63, 0.62], [0.49, 5.01, 5.92], [3.97, 5.38, 7.96], [10.06, 7.05, 9.75], [6.02, 8.78, 10.3]], "O": [[6.3, 2.32, 2.13], [0.8, 5.15, 10.09], [7.0, 3.38, 6.63], [1.11, 9.87, 0.75], [4.02, 8.11, 6.68], [8.47, 2.16, 10.1], [7.62, 7.18, 9.34], [1.52, 7.52, 10.58], [4.21, 10.13, 10.38], [1.75, 5.09, 4.02], [10.82, 2.91, 9.21], [10.61, 0.81, 10.84], [9.92, 6.43, 5.02], [5.34, 2.52, 4.5], [1.2, 10.87, 4.46], [6.1, 10.81, 1.04], [1.82, 0.2, 9.7], [2.66, 1.98, 4.17], [1.8, 4.14, 7.89], [0.77, 8.49, 3.14], [10.7, 9.01, 5.49], [8.17, 2.63, 4.21], [2.25, 6.6, 6.57], [8.98, 9.4, 7.72], [4.52, 0.75, 2.65], [10.33, 7.97, 0.87], [2.78, 9.27, 8.3], [8.74, 1.33, 2.11], [5.55, 9.0, 2.85], [9.91, 5.21, 2.65], [5.65, 6.97, 1.01], [6.29, 1.66, 10.72], [4.3, 0.44, 5.43], [9.36, 3.7, 6.42], [6.67, 10.44, 7.02], [8.8, 1.0, 7.07], [4.45, 7.65, 8.95], [2.33, 3.62, 1.83], [6.21, 6.28, 7.27], [1.61, 6.0, 1.47], [3.15, 8.12, 1.87], [8.73, 7.57, 3.0], [2.12, 1.24, 6.57], [7.44, 10.54, 3.41], [3.4, 5.42, 10.49], [0.17, 2.29, 5.23], [7.59, 7.8, 5.69], [9.79, 9.99, 2.41], [5.95, 5.03, 9.47], [4.46, 2.65, 6.93], [7.61, 5.5, 4.15], [5.2, 7.15, 4.39], [8.24, 4.87, 8.1], [2.18, 2.95, 10.27], [9.04, 5.56, 0.06], [3.99, 5.48, 2.48], [5.05, 4.83, 5.67], [4.02, 0.45, 8.2], [7.57, 0.08, 9.34], [7.97, 3.91, 1.74], [10.28, 6.93, 7.45], [7.77, 9.01, 1.2], [10.28, 3.29, 0.71], [1.8, 1.21, 1.12], [4.21, 2.29, 0.64], [9.56, 0.4, 4.57], [2.3, 8.63, 5.19]], "Si": [[9.05, 6.14, 3.7], [3.2, 10.54, 9.24], [1.05, 0.24, 0.06], [3.71, 1.19, 6.83], [2.6, 2.52, 0.72], [8.06, 10.76, 7.76], [6.69, 9.83, 2.15], [9.25, 8.57, 1.86], [10.02, 2.28, 10.49], [5.55, 3.33, 5.88], [8.97, 0.09, 3.15], [2.4, 5.04, 2.59], [1.46, 1.3, 5.07], [5.44, 1.28, 1.17], [0.92, 9.26, 4.55], [4.2, 1.44, 4.05], [1.97, 6.01, 10.89], [7.04, 5.88, 8.6], [1.15, 3.74, 9.3], [9.4, 4.56, 1.23], [7.8, 2.56, 2.65]], "Ti": [[1.34, 8.24, 1.41], [4.63, 7.32, 2.45], [9.43, 8.04, 6.38], [6.43, 6.27, 5.34], [9.35, 1.93, 5.57]]}}, "density": {"method": "The volume that VASP's r²SCAN+rVV10 gave after the learned potential's quench.", "known_error": "It was 4% from the measured density (root mean square) in 45 oxide glasses and dense films.", "g_per_cm3": 3.41}, "thermal_conductivity": {"method": "Calculated by the harmonic theory of Allen and Feldman, in r²SCAN+rVV10 without spin, by our plane-wave PAW DFT code. That relaxed the cell's atoms again at its volume, to 0.003 eV/Å, and found its force constants by perturbation theory, at 500 eV and Γ. They were interpolated to 4×4×4 wavevectors, with the long-ranged forces of the Born charges. A mode's diffusivity sums its couplings to the others by the heat flux, and we gave that sum's delta function a Gaussian's standard deviation of 1.4 meV, which is four spacings of the lower half of the modes. The modes have Bose–Einstein statistics, and the structure is frozen at every temperature. Anharmonicity, the long free paths of sound waves, any electrons' heat and a film's interfaces are left out.", "known_error": "It usually reads low, and it failed its check on films. For about 55 bulk oxide glasses at room temperature, it gave a median 0.8 of the measured value, and 0.65 to 1.1 for eight in ten. About a quarter of those were measured as diffusivities, which we multiplied by our own heat capacities. For 19 oxide and nitride films the median was 0.8 too, but that range was 0.5 to 1.6, and it predicted the changes between one laboratory's films no better than assuming none. In–Zn and In–Ga–Zn oxides read 0.45 to 0.75, and no oxide of Hf or Zr could be checked. Other temperatures are nearly unchecked, and the cold values can be much lower still, as Si₃N₄'s was at 100 K.", "at_300_k_w_per_m_k": 0.767, "along_x_y_and_z_at_300_k_w_per_m_k": [0.805, 0.805, 0.693], "by_temperature_w_per_m_k": {"100 K": 0.398, "150 K": 0.542, "200 K": 0.642, "250 K": 0.714, "300 K": 0.767, "400 K": 0.84, "500 K": 0.886, "600 K": 0.915}}, "dielectric_response": {"method": "Perturbation theory in r²SCAN+rVV10 by our DFT code, on a shifted 2×2×2 mesh, with the ions' part from the harmonic modes at Γ. One soft mode can dominate that part in a cell.", "known_error": "These weren't themselves checked against measurements. In 356 oxide cells both constants were a median 2% above those of a method in VASP, whose static constant erred by about 25% against measured oxides. That one was 1.6 to 1.8 times too high for five of nine films with much La or Zr, and only 0.4 to 0.6 of the four highest measured constants, those of Nb₂O₅, SrTa₂O₆, LaLuO₃ and a bismuth borate.", "electronic_dielectric_constant": 2.98, "static_dielectric_constant": 10.6, "mean_born_charges_e": {"B": 2.24, "La": 4.05, "O": -1.9, "Si": 3.42, "Ti": 4.42}}, "run_times": ["r²SCAN+rVV10 relaxation, perturbation theory with a field and Allen–Feldman sums in our DFT code (103 atoms): 475 s on 16 vCPUs (AMD EPYC)."]}